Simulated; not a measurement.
{"formula": "Ca2RhIrZn", "space_group": "Imm2", "property": "electric field gradients and quadrupole couplings", "method": {"name": "r²SCAN", "program": "dft", "known_error": "These runs use the DFT code's usual PAW data, as the ground state did."}, "notes": ["The gradients are for atoms at rest. Vzz is the tensor's principal value of largest size. A coupling is the size of eQVzz/h, for the isotope's tabulated quadrupole moment Q (Stone, IAEA, INDC(NDS)-0833, 2021).", "Spin–orbit coupling is left out, which can move the gradients at and beside Ir. In our tests it moved some heavy elements' by next to nothing, and Bi's in Bi₂Se₃ by over half.", "The gradients are those of the magnetic state, whose order, uneven filling of the orbitals or slight distortion can give a site a gradient or an asymmetry that the structure's symmetry forbids. Where it makes a site's atoms differ, the largest is given. An NQR line leaves out the hyperfine field of that order, which would split it.", "The remaining notes are on the crystal's structure and ground state.", "The magnetic orders were compared without spin–orbit coupling, which is strong on Rh, and can change which is lowest."], "caution": "Some of these results are doubtful; see the notes after them.", "values": {"sites": {"Ca": {"Vzz_1e21_V_per_m2": -3.13, "asymmetry": 0.8, "isotope": "43Ca", "quadrupole_coupling_size_MHz": 3.09, "highest_NQR_line_MHz": 0.617}, "Rh": {"Vzz_1e21_V_per_m2": 6.77, "asymmetry": 0.98}, "Ir": {"Vzz_1e21_V_per_m2": 20.6, "asymmetry": 0.91, "Vzz_axis": "along b", "isotope": "191Ir", "quadrupole_coupling_size_MHz": 406, "highest_NQR_line_MHz": 230}, "Zn": {"Vzz_1e21_V_per_m2": 9.36, "asymmetry": 0.67, "isotope": "67Zn", "quadrupole_coupling_size_MHz": 27.6, "highest_NQR_line_MHz": 7.72}}}, "structure": {"cell": {"a": 4.246, "b": 8.829, "c": 5.417}, "sites": [["Ca", "4d", 0, 0.3014, 0], ["Rh", "2a", 0, 0, 0.2654], ["Ir", "2a", 0, 0, 0.7375], ["Zn", "2b", 0, 0.5, 0.4977]], "relaxed_in": "r²SCAN", "starting_structure": "a calculated one from the Open Quantum Materials Database"}, "ground_state": {"method": "r²SCAN", "program": "dft", "energy_above_hull_meV_per_atom": 24, "magnetic_order": "ferromagnetic", "kind_of_order_is_decided_in_this_method": false}, "notes_on_the_results": {"notes": ["By Löwdin's projections in the DFT code, Ir's d orbitals hold 8.32 electrons, and dxy + dx²−y² − (dxz + dyz)/2 − dz² is −0.17, with z along the axis of Vzz. These counts move charge from anions to cations, so they compare only between sites with like neighbours, and to about 0.03 electron. A positive imbalance makes Vzz more positive, but uneven p orbitals, which aren't counted, often outweigh it.", "The gradient at Ir is less sure than the known error says.", "At Ca, Rh and Zn, a coarser mesh of k-points may change the gradient by up to a quarter, or by 0.04 × 10²¹ V/m² where it is small.", "Where the asymmetry is near 1, Vzz's sign and axis say little.", "The remaining notes are on the crystal's structure and ground state.", "The magnetic order is undecided, since the lowest states are too close to rank with confidence. DFT often gives a metal weak moments that the real one lacks, so this one's may not be real.", "Spin–orbit coupling takes the ground state's density of states at the Fermi level from 0.47 to 0.60 per eV per atom.", "Spin–orbit coupling takes the ground state's largest spin moment from 0.31 to 0.11 μB."]}, "run_times": {"this_property": ["r²SCAN single point with electric field gradients (5 atoms, 4,000 k-points, spin-polarised): 85 s on 16 vCPUs (Intel Xeon).", "r²SCAN single point with electric field gradients on a coarser k-mesh as a check (5 atoms, 1,920 k-points, spin-polarised): 5.0 min on 4 vCPUs (Intel Xeon).", "r²SCAN single point (5 atoms, 864 k-points, spin-polarised): 97 s on 4 vCPUs (AMD EPYC).", "Together these used 49 vCPU-minutes."]}}